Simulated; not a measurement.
{"formula": "K4Tb3YS8", "space_group": "R-3m", "property": "band gap", "method": {"name": "HSE06, without phonons or spin–orbit coupling", "program": "our DFT code", "known_error": "In our tests on six semiconductors with 4f electrons in the core, HSE06's gap was narrower than the measured one, mostly an edge of absorption, by 0.35 eV on average and by up to 0.6."}, "notes": ["Whether the gap is direct is left open, since the calculated cell is nearly 4 copies of a smaller one, whose bands it folds together.", "Real 4f levels can lie within the gap, and absorb light below it.", "The remaining notes are on the crystal's structure and ground state.", "Tb is calculated as trivalent, with its 4f electrons held in the core, so their moment and levels are left out. Its PAW file is pslibrary's, regenerated with an added f projector that was set by agreement with VASP."], "structure": {"cell": {"a": 8.069, "c": 21.805}, "sites": [["K", "3a", 0, 0, 0], ["K", "9e", 0.5, 0, 0], ["Tb", "9d", 0.5, 0, 0.5], ["Y", "3b", 0, 0, 0.5], ["S", "6c", 0, 0, 0.235], ["S", "18h", 0.1663, 0.8337, 0.5683]], "relaxed_in": "r²SCAN+rVV10", "starting_structure": "a calculated one from the Alexandria database"}, "values": {"band_gap_eV": 3.22, "gap_type": null, "least_direct_gap_eV": null}, "ground_state": {"method": "r²SCAN+rVV10", "program": "our DFT code", "energy_above_hull_meV_per_atom": 0, "band_gap_eV": 2.62, "magnetic_order_without_4f_moments": "none"}, "run_times": {"this_property": ["Our DFT code, HSE06 single point with band energies (16 atoms, 3×3×3 k-mesh, bands at 3 k-points): 2.6 min on 16 vCPUs (Intel Xeon)."]}}